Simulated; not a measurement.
{"formula": "HfZrO4", "space_group": "P-4m2", "property": "point defect", "of": {"defect": "Al on Zr's site"}, "method": {"name": "HSE06 supercell at one k-point, with the atoms held where r²SCAN left them after a search in PBEsol, and corrected for its size", "program": "VASP 6.6.1, with our DFT code for the band gap and the permittivities, and pydefect 0.10.1 for the correction", "known_error": "Only two deep acceptors' levels were checked, which were 0.06 and 0.13 eV deeper than measured."}, "notes": ["Charges from +1 to −1 were calculated, in a supercell of 60 atoms whose images lie 9.6 Å apart. There, at one mean-value k-point, away from Γ, VASP relaxed eight defect structures with PBEsol, and then, with r²SCAN, the best at each charge that the defect held. A relaxation stops, often at its first step in the second functional, once it is predicted to gain under 4 meV more in the first or 8 meV in the second, and that gain is counted. One that runs out of steps may have up to 50 meV left. The size correction (after Kumagai and Oba) uses a static permittivity of 17 to 104 by axis.", "VASP then ran HSE06 on three of the defect's structures and on the perfect cell, with the atoms held. Those are the states that were stable in r²SCAN or might become so, and the hybrid hasn't tested any other charge. The valence-band top is the perfect cell's highest level, moved by r²SCAN's step from its k-point to the true top, and the gap of 6.0 eV is HSE06's by our DFT code. These values leave out spin–orbit coupling, which hardly changes the ground state's gap.", "This Al has no valence electron left to give once the defect's charge is −1, so at +1 the further holes are on the host's atoms, some of which may have formed a new bond. Only the nearest neighbours are listed, so longer bonds may be left out.", "The remaining notes are on the crystal's structure and ground state.", "The gap in r²SCAN is typically 20 to 30% too narrow, by our tests."], "caution": "Some of these results are doubtful; see the notes after them.", "values": {"host_band_gap_eV": 5.96, "stable_charges": [1, -1], "transition_levels": [{"charges": "+1/-1", "above_valence_band_eV": 1.46, "below_conduction_band_eV": 4.49}]}, "structure": {"cell": {"a": 3.589, "c": 5.215}, "sites": [["Hf", "1a", 0, 0, 0], ["Zr", "1c", 0.5, 0.5, 0.5], ["O", "2g", 0, 0.5, 0.1951], ["O", "2g", 0, 0.5, 0.6979]], "relaxed_in": "r²SCAN", "starting_structure": "an ordered model of a disordered alloy, made by putting other elements into a structure from the Materials Project or the Crystallography Open Database and relaxing it with the learned potential PET-OMat"}, "ground_state": {"method": "r²SCAN", "program": "our DFT code", "energy_above_hull_meV_per_atom": 38, "magnetic_order": "none"}, "notes_on_the_results": {"notes": ["As the Fermi level rises through the gap, the defect's charge goes from +1 to −1. (+1/−1) lies 1.46 eV above the valence-band top and 4.49 eV below the conduction-band bottom. It takes more than one electron at once (negative U), and there the charge 0 lies 0.63 eV higher.", "Counting from the valence-band top, the study from r²SCAN's energies, in the same gap, has (+1/−1) at 1.32 eV.", "At a charge of −1, it has 4 O at 1.85 Å, where Zr had 8 O at 2.07 to 2.40 Å (of which 4 O are now 2.65 Å away). At a charge of +1, it has 6 O at 1.81 to 2.52 Å, where Zr had 8 O at 2.07 to 2.40 Å (of which 2 O are now 2.78 to 2.84 Å away), and lies 0.6 Å off the site, and one O atom has moved 1.2 Å off its site.", "At a charge of +1, HSE06 leaves a force of 1.0 eV/Å, net of any in the perfect cell, on an atom, so that state might gain up to some tenths of an eV by relaxing.", "HSE06 often makes so wide a gap too narrow, by a few tenths of an eV or, in the widest, by over 2 eV, so levels may lie further from one edge or both than is given, and one just inside the true gap may be missed."]}, "run_times": {"this_property": ["Our DFT code, r²SCAN single point (6 atoms, 150 k-points): 4 s on 4 vCPUs (AMD EPYC).", "Our DFT code, HSE06 single point with band energies (6 atoms, 72 k-points, bands at 2 k-points): 11 s on 16 vCPUs (AMD EPYC).", "Our DFT code, r²SCAN single point with band energies (6 atoms, 256 k-points, bands at 4 k-points): 5 s on 4 vCPUs (AMD EPYC).", "Our DFT code, r²SCAN DFPT Γ-point phonons, permittivity and Born charges with their ground state (6 atoms, 150 k-points, further k-points of its own for the field's response): 18 s on 4 vCPUs (AMD EPYC).", "pydefect, finite-size charge corrections, 9 runs: 2 to 3 s each on 4 vCPUs (AMD EPYC), summing to 20 s.", "Its runs, timed or not, include those on the perfect crystal, and the semilocal search for the defect's structures."]}}